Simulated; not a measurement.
{"formula": "Ir2FeGa", "space_group": "Fm-3m", "property": "magnetocrystalline anisotropy and orbital moments", "method": {"name": "r²SCAN with spin–orbit coupling, by second variation with a local stand-in for r²SCAN's exchange–correlation kernel in the spins' response", "program": "dft", "known_error": "We haven't tested its orbital moments against measurements."}, "notes": ["Orbital moments are means over a site's atoms, within atomic spheres, in second variation, and positive where parallel to the atom's spin.", "The finest k-mesh has 729 points, with 43 empty bands and a smearing of 0.1 eV.", "The remaining notes are on the crystal's structure and ground state.", "r²SCAN can give a metal moments that are too large, or that the real one lacks, and can choose the wrong order."], "structure": {"cell": {"a": 6.027}, "sites": [["Ir", "8c", 0.25, 0.25, 0.25], ["Fe", "4a", 0, 0, 0], ["Ga", "4b", 0.5, 0.5, 0.5]], "relaxed_in": "r²SCAN", "starting_structure": "a calculated one from the Open Quantum Materials Database"}, "values": {"anisotropy_constant_MJ_per_m3": null, "spin_magnetisation_T": 0.97, "orbital_moments_μB": {"spins along a": {"Ir": 0.051, "Fe": 0.048}}}, "ground_state": {"method": "r²SCAN", "program": "dft", "energy_above_hull_meV_per_atom": 0, "magnetic_order": "ferromagnetic"}, "notes_on_the_results": {"notes": ["Spin–orbit coupling is added to the collinear state by second variation. In r²SCAN the spin moments within atomic spheres are Ir 0.57, Fe 3.40 μB.", "The crystal and its order are cubic, so to second order in the coupling no direction is favoured. The fourth-order constant that is left isn't calculated. In a metal it is usually some hundredths of a MJ/m³, but can be much more where an atom has a large orbital moment."]}, "run_times": {"this_property": ["r²SCAN single point with force-theorem magnetic anisotropy (4 atoms, 9×9×9 k-mesh, spin-polarised): 17 s on 4 vCPUs (AMD EPYC)."]}}